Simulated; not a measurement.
{"formula": "Sr2PtAgZn6", "space_group": "C2/m", "property": "orbital make-up of the electronic states", "method": {"name": "r²SCAN, with Löwdin's projections of the states", "program": "our DFT code", "known_error": "In our tests on 61 crystals, our DFT code and VASP agreed within 0.05 eV on a centre and 1 point on a share nine times in ten, but another choice of orbitals often changes a share by 10 to 60% of itself, and typically moves a centre by 0.1 eV, or by 0.3 for an early metal's d and 0.7 for a metal's p."}, "notes": ["Our DFT code projects the states on free atoms' orbitals, made orthogonal by Löwdin's method, and our own script averages over energy, so counts and shares are approximate.", "A shell's centre is the mean energy of the middle 80% of its filled states, over all its element's atoms, and its marks are the means around their 10% and 90% points. Its count includes its share of the bonds, so a formally empty shell has one too.", "In our tests against measurement (in arXiv:1505.05245 and arXiv:2007.11150), r²SCAN put the d states of Zn and Cd 1.6 to 3.2 eV too high.", "Energies are from the Fermi level, and states are counted down to −12 eV, or −17 for Zn 3d. A shell may have gaps between its marks, so its centre is a mean and needn't be a level. Weight in a distant band can pull a mark far out, and the centre too.", "Densities of states are of both spins, and are converged to about 5%, except beside narrow peaks and in dips. Those at the Fermi level are averaged over about 0.1 eV, so beside a steep edge they take in its tail.", "The empty d shell of Sr is projected on for the shares, and not for the counts.", "The d shell of Sr is wide enough to take in part of the neighbours' states, so its weight at the Fermi level can be too high.", "These states are calculated without spin–orbit coupling, which would split Pt 5d."], "caution": "Some of these results are doubtful; see the notes after them.", "structure": {"cell": {"a": 12.788, "b": 5.173, "c": 8.864, "beta": 133.51}, "sites": [["Sr", "4i", 0.2582, 0, 0.7046], ["Pt", "2a", 0, 0, 0], ["Ag", "2d", 0, 0.5, 0.5], ["Zn", "4i", 0.2472, 0, 0.0843], ["Zn", "8j", 0.0258, 0.2514, 0.78]], "relaxed_in": "r²SCAN", "starting_structure": "a calculated one from the Alexandria database"}, "values": {"filled_shells": {"Pt 5d": {"electrons_per_atom": 9.4, "centre_eV": -3.16, "lower_mark_eV": -4.7, "upper_mark_eV": -2.1}, "Ag 4d": {"electrons_per_atom": 9.9, "centre_eV": -5.18, "lower_mark_eV": -6.2, "upper_mark_eV": -4.7}, "Zn 3d": {"electrons_per_atom": 10.0, "centre_eV": -7.61, "lower_mark_eV": -8.2, "upper_mark_eV": -7.1}}, "states_at_the_fermi_level_per_eV_per_atom": 0.48, "mean_states_per_eV_per_atom_in_ranges_from_the_fermi_level": {"−1.5 to 0 eV": 0.35, "−0.3 to 0 eV": 0.47, "0 to 0.3 eV": 0.5, "0 to 1.5 eV": 0.43}, "shares_at_the_fermi_level_percent": {"Sr 4d": 33, "Pt 5d": 5, "Zn 3d": 1, "Ag 4d": 1, "the rest": 60}, "states_at_the_fermi_level_per_eV_per_atom_of_its_element": {"Sr 4d": 0.79, "Pt 5d": 0.25, "Ag 4d": 0.051, "Zn 3d": 0.009}}, "ground_state": {"method": "r²SCAN", "program": "our DFT code", "energy_above_hull_meV_per_atom": 90, "magnetic_order": "none"}, "notes_on_the_results": {"notes": ["Within 1.5 eV of the Fermi level the density of states, per eV and atom and averaged over about 0.1 eV, is highest (0.54) at +0.35 eV. It stays above half of that from −1.13 to +1.43 eV. Within 1.5 eV of the Fermi level it is lowest (0.22) at −1.30 eV.", "The rest of the states lies in shells that aren't named, such as most elements' outer s, or in no orbital, as between the atoms. At the Fermi level it is so large that the named shells are a poor description. Most metals' empty p shells aren't projected on, so their neighbours' counts and shares take in part of that weight."]}, "run_times": {"this_property": ["Our DFT code, r²SCAN single point with density of states, 2 runs (10 atoms, 8×8×8 k-mesh, 15×15×15 k-mesh for the density of states): 74 s to 2.0 min each on 16 vCPUs.", "Of these, the runs added for the analysis of the shells (methods run: r²SCAN) used 32 vCPU-minutes.", "Of these, the runs added for the analysis of the Fermi level (methods run: r²SCAN) used 20 vCPU-minutes.", "A calculation may also rest on runs that weren't added for it."]}}